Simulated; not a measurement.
{"formula": "Zn3Al2SeS5", "space_group": "R3", "property": "phonon spectrum", "method": {"name": "harmonic phonons by finite displacements in r²SCAN", "program": "The DFT code for the forces and phonopy 4.13 for the interpolation, with our own scripts for the force constants and sums", "known_error": "In our tests of r²SCAN on insulators without moments, the highest optical frequency at Γ, without any longitudinal shift, was typically 1.3% from the measured one (91 crystals) and the entropy at 298 K 1.2% (62), with nine in ten within about 6 and 4%, but one soft polar mode was 30% too low."}, "notes": ["The force constants are from frozen waves at 4 distinct wavevectors, on a superlattice that is at least 13 Å across.", "The LO–TO splitting is from Born charges and ε∞ found by perturbation theory with r²SCAN.", "The optical frequencies at Γ are without the shift of the longitudinal modes.", "The sums over the modes are given whether or not the crystal survives to each temperature, and leave out anharmonicity and thermal expansion.", "An instability between the calculated wavevectors could be missed, as could a weak one to a uniform strain.", "The Debye temperature is that of a Debye spectrum with the same mean frequency, and can lie far from the usual one, which rests on the sound waves.", "The dispersion's lines are in the reciprocal axes of the conventional cell, and run from Γ up to the wave that doubles the primitive cell. A point with * is interpolated, which is least sure for the lowest branches, and can make a real mode imaginary. At ζ = 0 the longitudinal modes have their shift for that direction.", "Wavevectors q are in the reciprocal axes of the conventional cell.", "The remaining notes are on the crystal's structure and ground state.", "The gap in r²SCAN is typically 20 to 30% too narrow, by our tests."], "values": {"has_imaginary_modes": false, "highest_frequency_cm-1": 477, "optical_frequencies_at_gamma_cm-1": [79, 79, 91, 95, 95, 108, 108, 120, 165, 191, 191, 213, 226, 236, 236, 239, 262, 262, 282, 282, 310, 310, 341, 366, 415, 423, 424, 424, 438, 438], "highest_longitudinal_frequency_at_gamma_cm-1": 477, "frequencies_at_zone_boundary_cm-1": {"q = (0, 0, 3/2)": [52, 52, 79, 79, 88, 98, 98, 108, 108, 135, 138, 174, 188, 188, 197, 213, 233, 233, 240, 261, 261, 283, 283, 311, 311, 345, 355, 422, 422, 425, 437, 437, 472], "q = (0, 1/2, 1)": [64, 73, 75, 81, 87, 93, 99, 103, 125, 137, 140, 149, 161, 189, 205, 221, 236, 242, 250, 263, 267, 274, 282, 308, 312, 334, 341, 419, 421, 434, 438, 456, 471], "q = (1/2, 0, 1/2)": [65, 70, 72, 76, 82, 87, 98, 103, 119, 123, 140, 151, 160, 190, 204, 223, 236, 238, 249, 268, 271, 281, 283, 306, 309, 339, 345, 411, 416, 434, 444, 462, 467]}, "dispersion_cm-1": {"(ζ, 0, 0)": {"ζ = 0": [0, 0, 0, 79, 79, 91, 95, 98, 108, 108, 120, 165, 191, 192, 213, 226, 236, 239, 243, 262, 272, 282, 292, 310, 310, 341, 366, 415, 423, 424, 427, 438, 477], "ζ = 3/4*": [59, 65, 77, 80, 90, 94, 97, 104, 110, 119, 137, 159, 176, 191, 207, 220, 234, 236, 244, 262, 271, 278, 284, 307, 310, 339, 349, 414, 429, 435, 438, 444, 468], "ζ = 3/2": [64, 73, 75, 81, 87, 93, 99, 103, 125, 137, 140, 149, 161, 189, 205, 221, 236, 242, 250, 263, 267, 274, 282, 308, 312, 334, 341, 419, 421, 434, 438, 456, 471]}, "(ζ, ζ, 0)": {"ζ = 0": [0, 0, 0, 79, 79, 91, 95, 98, 108, 108, 120, 165, 191, 192, 213, 226, 236, 239, 243, 262, 272, 282, 292, 310, 310, 341, 366, 415, 423, 424, 427, 438, 477], "ζ = 1/3*": [66, 69, 75, 79, 87, 88, 103, 121, 124, 128, 131, 132, 163, 195, 204, 218, 238, 242, 253, 262, 269, 277, 289, 295, 316, 336, 341, 414, 420, 437, 448, 457, 465], "ζ = 1/2": [64, 73, 75, 81, 87, 93, 99, 103, 125, 137, 140, 149, 161, 189, 205, 221, 236, 242, 250, 263, 267, 274, 282, 308, 312, 334, 341, 419, 421, 434, 438, 456, 471]}, "(0, 0, ζ)": {"ζ = 0": [0, 0, 0, 79, 79, 94, 95, 95, 108, 108, 120, 166, 191, 191, 214, 231, 236, 236, 250, 262, 262, 282, 282, 310, 310, 347, 367, 417, 424, 424, 438, 438, 473], "ζ = 3/4*": [34, 34, 71, 74, 85, 92, 103, 103, 104, 112, 135, 166, 184, 194, 210, 224, 233, 236, 243, 258, 266, 280, 284, 310, 311, 346, 361, 421, 422, 425, 437, 438, 473], "ζ = 3/2": [52, 52, 79, 79, 88, 98, 98, 108, 108, 135, 138, 174, 188, 188, 197, 213, 233, 233, 240, 261, 261, 283, 283, 311, 311, 345, 355, 422, 422, 425, 437, 437, 472]}}, "density_of_states": {"bin_width_cm-1": 25, "percent_of_modes": [0, 1, 6, 14, 8, 5, 5, 4, 6, 9, 7, 6, 6, 5, 1, 0, 5, 8, 5, 0]}, "mean_frequency_cm-1": 234, "mean_frequency_by_element_cm-1": {"Zn": 148, "Al": 326, "Se": 160, "S": 264}, "debye_temperature_of_the_mean_frequency_K": 449, "widest_gap_cm-1": 44, "branch_groups": [{"branches": 25, "range_cm-1": [0, 316], "kinetic_energy_percent": {"S": 43, "Zn": 36, "Se": 12}}, {"branches": 2, "range_cm-1": [334, 367], "kinetic_energy_percent": {"S": 91}}, {"branches": 6, "range_cm-1": [411, 477], "kinetic_energy_percent": {"Al": 58, "S": 42}}], "zero_point_energy_meV_per_atom": 43.5, "vibrational_free_energy_meV_per_atom": {"50 K": 43, "100 K": 40, "200 K": 25, "298 K": 1, "600 K": -115, "1000 K": -326}, "vibrational_entropy_J_per_K_mol_atoms": {"50 K": 2.8, "100 K": 8.7, "200 K": 19.7, "298 K": 27.9, "600 K": 44.2, "1000 K": 56.7}, "isochoric_heat_capacity_J_per_K_mol_atoms": {"50 K": 5.5, "100 K": 12.1, "200 K": 19.3, "298 K": 22.0, "600 K": 24.1, "1000 K": 24.6}, "isochoric_specific_heat_at_298_K_J_per_g_K": 0.494, "mean_on_site_force_constant_N_per_m": {"Zn": 108, "Al": 200, "Se": 151, "S": 155}, "rms_displacement_along_one_axis_at_298_K_Å": {"Zn": 0.109, "Al": 0.096, "Se": 0.101, "S": 0.097}, "rms_displacement_along_one_axis_at_0_K_Å": {"Zn": 0.048, "Al": 0.052, "Se": 0.043, "S": 0.052}, "rms_displacement_by_axis_at_298_K_Å": {"Zn": {"c": 0.109, "perpendicular to c": 0.108}, "Al": {"c": 0.093, "perpendicular to c": 0.097}, "Se": {"c": 0.107, "perpendicular to c": 0.098}, "S": {"c": 0.093, "perpendicular to c": 0.1}}}, "structure": {"cell": {"a": 6.637, "c": 18.379}, "sites": [["Zn", "9b", 0.0062, 0.3238, 0], ["Al", "3a", 0, 0, 0.165], ["Al", "3a", 0, 0, 0.5028], ["Se", "3a", 0, 0, 0.9435], ["S", "3a", 0, 0, 0.2894], ["S", "3a", 0, 0, 0.6277], ["S", "9b", 0.0244, 0.336, 0.1271]], "relaxed_in": "r²SCAN", "starting_structure": "a calculated one, made by putting other elements into a structure from the Materials Project or the Crystallography Open Database and relaxing it with the learned potential PET-OMat"}, "ground_state": {"method": "r²SCAN", "program": "dft", "energy_above_hull_meV_per_atom": 28, "magnetic_order": "none"}, "notes_on_the_results": {"notes": ["The zone's boundary is listed only where a wave doubles the cell. The softest mode there has 59% of its kinetic energy on Zn, 26% on Se and 15% on S, and moves the atoms mostly perpendicular to c."]}, "run_times": {"this_property": ["r²SCAN single point, 23 runs (11 atoms, 4×4×4 k-mesh): 14 to 20 s each on 4 vCPUs (AMD EPYC), summing to 7.2 min.", "r²SCAN single point, 77 runs (22 atoms, 32 k-points): 6 to 15 s each on 16 vCPUs (AMD EPYC), summing to 13 min.", "r²SCAN DFPT permittivity and Born charges with their ground state (11 atoms, 4×4×4 k-mesh, further k-points of its own for the field's response): 30 s on 16 vCPUs (AMD EPYC).", "phonopy, phonon spectrum and thermal properties from given force constants (11 atoms): 4 s on 4 vCPUs (AMD EPYC).", "phonopy, phonon density of states from given force constants (11 atoms): 3 s on 4 vCPUs (AMD EPYC).", "phonopy, phonon dispersion from given force constants (11 atoms): 2 s on 4 vCPUs (AMD EPYC).", "Together these used 4.1 vCPU-hours."]}}